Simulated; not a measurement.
{"formula": "Sr2CaTeO6", "space_group": "Fm-3m", "property": "electric field gradients and quadrupole couplings", "method": {"name": "r²SCAN", "program": "dft", "known_error": "In our tests on 74 crystals, 83 quadrupole couplings of various elements lay typically 10% from the measured ones, and within 25% four times in five, though small ones can be far off."}, "notes": ["The gradients are for atoms at rest. Vzz is the tensor's principal value of largest size. A coupling is the size of eQVzz/h, for the isotope's tabulated quadrupole moment Q (Stone, IAEA, INDC(NDS)-0833, 2021).", "Spin–orbit coupling is left out, which can move the gradients at and beside Te. In our tests it moved some heavy elements' by next to nothing, and Bi's in Bi₂Se₃ by over half.", "The remaining notes are on the crystal's structure and ground state.", "The gap in r²SCAN is typically 20 to 30% too narrow, by our tests."], "structure": {"cell": {"a": 8.251}, "sites": [["Sr", "8c", 0.25, 0.25, 0.25], ["Ca", "4a", 0, 0, 0], ["Te", "4b", 0.5, 0.5, 0.5], ["O", "24e", 0.2684, 0, 0]], "relaxed_in": "r²SCAN", "starting_structure": "a calculated one from the Open Quantum Materials Database"}, "values": {"sites": {"Sr": {"Vzz_1e21_V_per_m2": 0.0}, "Ca": {"Vzz_1e21_V_per_m2": 0.0}, "Te": {"Vzz_1e21_V_per_m2": 0.0}, "O": {"Vzz_1e21_V_per_m2": 8.42, "asymmetry": 0.0, "Vzz_axis": "along ⟨100⟩ (towards a neighbouring Te)", "isotope": "17O", "quadrupole_coupling_size_MHz": 5.21, "highest_NQR_line_MHz": 1.56}}}, "ground_state": {"method": "r²SCAN", "program": "dft", "energy_above_hull_meV_per_atom": 45, "magnetic_order": "none"}, "notes_on_the_results": {"notes": ["Among the atoms of O, Vzz lies along 3 different directions.", "By Löwdin's projections, O's p orbital along the axis of Vzz holds 1.52 electrons, and the two across it 1.77 each on average. These counts move charge from anions to cations, so they compare only between sites with like neighbours, and to about 0.03 electron. In our tests such counts followed large changes of a gradient, but not always those of about 10%.", "The remaining notes are on the crystal's structure and ground state.", "The crystal lies 45 meV per atom above another structure of this formula, a measured one (COD 1536761) in space group P2_1/c."]}, "run_times": {"this_property": ["r²SCAN single point with electric field gradients (10 atoms, 7×7×7 k-mesh): 6 s on 4 vCPUs (AMD EPYC).", "r²SCAN single point (10 atoms, 7×7×7 k-mesh): 6 s on 4 vCPUs (AMD EPYC).", "Together these used 48 vCPU-seconds."]}}